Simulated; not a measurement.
{"formula": "AgGaI3Br", "space_group": "P1", "property": "effective masses", "method": {"name": "r²SCAN+rVV10 without spin–orbit coupling or phonons, as the bare bands' conductivity masses, averaged over each edge's carriers at 300 K", "program": "The DFT code and BoltzTraP2 26.3.1", "known_error": "In our tests against HSE06 with spin–orbit coupling, r²SCAN's mean masses were 8% off for the electrons of 12 semiconductors and 13% off for the holes of nine, which were mostly too light."}, "notes": ["A carrier's mass is the harmonic mean over directions.", "The distance to the next band is the least at one k-point, among the states within 0.1 eV of the edge.", "Spin–orbit coupling on its heavy atoms can change the masses markedly.", "Coordinates of k are in the reciprocal axes of the conventional cell.", "The remaining notes are on the crystal's structure and ground state.", "r²SCAN+rVV10 puts Cu's and Ag's filled d levels too high, so such a compound's gap is typically 1 to 2 eV too narrow, and can close.", "With spin–orbit coupling a gap in r²SCAN+rVV10 is usually too narrow, so it needn't be nearer the real one than the gap without."], "caution": "Some of these results are doubtful; see the notes after them.", "values": {"electron_mass_mₑ": 0.89, "electron_masses_by_direction_mₑ": {"at 4° from [1−10]": 0.62, "at 5° from [110]": 0.89, "normal to the ab plane": 1.5}, "electron_density_of_states_mass_mₑ": 1.3, "effective_density_of_conduction_states_at_300_K_per_cm3": 3.6e+19, "conduction_bottom_at": "Γ", "distance_to_the_next_conduction_band_eV": 1.33, "hole_mass_mₑ": 1.6, "hole_masses_by_direction_mₑ": {"at 11° from [111]": 1.1, "at 21° from [11−1]": 1.6, "at 22° from [1−10]": 2.6}, "hole_density_of_states_mass_mₑ": 2.4, "effective_density_of_valence_states_at_300_K_per_cm3": 9.1e+19, "valence_top_at": "zone-boundary point k = (0.5, 0.5, 0.5)", "distance_to_the_next_valence_band_eV": 0.01}, "structure": {"cell": {"a": 6.193, "b": 6.215, "c": 7.184, "alpha": 64.14, "beta": 64.51, "gamma": 88.51}, "sites": [["Ag", "1a", 0, 0, 0], ["Ga", "1a", 0.7571, 0.2561, 0.5003], ["I", "1a", 0.1452, 0.1595, 0.2463], ["I", "1a", 0.4216, 0.8725, 0.7406], ["I", "1a", 0.6103, 0.6028, 0.2541], ["Br", "1a", 0.8457, 0.3733, 0.7358]], "relaxed_in": "r²SCAN+rVV10", "starting_structure": "a calculated one from the Open Quantum Materials Database"}, "ground_state": {"method": "r²SCAN+rVV10", "program": "dft", "energy_above_hull_meV_per_atom": 2, "magnetic_order": "none"}, "notes_on_the_results": {"notes": ["The conduction band comes within 0.02 eV of its bottom at the zone-boundary point k = (0.5, 0.5, 0.5) too.", "HSE06 puts a band edge in another valley, so the masses may differ from these.", "With spin–orbit coupling the conduction bottom is at a point near k = (0.48, 0.5, 0.46), so the electrons' masses may differ from these."]}, "run_times": {"this_property": ["r²SCAN+rVV10 single point with band energies, 5 runs (6 atoms, 48 k-points): from 10 s (bands at 264 k-points) to 22 s (bands at 320 k-points) on 16 vCPUs (AMD EPYC), summing to 73 s.", "BoltzTraP2, band interpolation and Boltzmann transport (6 atoms, 4 bands, 674 irreducible k-points): 9 s on 4 vCPUs (AMD EPYC).", "Together these used 20 vCPU-minutes."]}}